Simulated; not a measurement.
{"formula": "Pd5PtSe12", "space_group": "C2/m", "property": "relaxed structure and formation energy", "method": {"name": "r²SCAN+rVV10", "program": "dft", "known_error": "On layered crystals in our tests, it missed measured formation enthalpies by 0.08 eV per atom and volumes by 1.9% on average. Its competing phases and elements may have used any of our builds. Put on one zero, their energies agreed within 0.13 meV per atom in nine of ten, but about one magnetic run in fifty ended in another state."}, "notes": ["A learned potential took the relaxation's first steps, and DFT finished it. No distortion of lower symmetry was looked for, except any that an order of spins or orbitals brings, so the crystal may be unstable against one.", "The values with spin–orbit coupling rest on a further run, with no atom moved. All the others leave it out.", "The hull is built from a list of measured and predicted phases of these elements, in the same method. Most of those were relaxed by a learned potential and then loosely by DFT, which in a few left the potential's cell as it was.", "In our tests the cohesive energies of 22 transition metals missed by 0.4 eV per atom on average, and a compound carries its elements' errors in proportion.", "The states at the Fermi level are averaged over about 0.1 eV.", "A label such as Pd1 counts that element's sites, in the structure's order.", "The formation energy is relative to fcc Pd (ferromagnetic in r²SCAN+rVV10, unlike the real metal; the moments lower that metal by about 10 meV per Pd atom), fcc Pt and trigonal Se.", "Our list of phases has no other structure of this formula, so none was compared."], "values": {"formation_energy_eV_per_atom": -0.326, "energy_above_hull_meV_per_atom": 16, "cohesive_energy_eV_per_atom": 3.7, "band_gap_eV": 0.0, "states_at_fermi_level_per_eV_per_atom": 0.29, "unenhanced_sommerfeld_coefficient_mJ_per_K2_per_mol_of_atoms": 0.68, "density_g_per_cm3": 7.31, "volume_Å3_per_atom": 21.13, "magnetic_order": "none", "formation_energy_with_spin_orbit_eV_per_atom": -0.323, "band_gap_with_spin_orbit_eV": 0.0, "states_at_fermi_level_with_spin_orbit_per_eV_per_atom": 0.3, "dimensions_of_bonding": 2, "is_polar": false, "nearest_neighbours_Å": {"Pd–Se": 2.51, "Pt–Se": 2.51}, "neighbours": {"Pd1, Pd2 and Pd3": "6 Se at 2.51 to 2.52 Å [PdSe₆ octahedron, angles 85 to 95°]", "Pt": "6 Se at 2.51 Å [PtSe₆ octahedron, angles 85 to 95°]", "Se1 and Se3": "1 Pt at 2.51 Å and 2 Pd at 2.51 Å", "Se2 and Se4": "3 Pd at 2.51 to 2.52 Å"}, "shortest_distances_of_other_pairs_Å": {"Pd–Pd": 3.71, "Pd–Pt": 3.71}, "lowest_mixture_of_other_formulas": [{"formula": "PdSe2", "space_group": "P-3m1", "share_of_atoms": 0.667, "formation_energy_eV_per_atom": -0.323, "structure_is_by_analogy": true}, {"formula": "PdPtSe4", "space_group": "C2/m", "share_of_atoms": 0.333, "formation_energy_eV_per_atom": -0.38, "structure_is_from": "Alexandria"}], "energy_above_that_mixture_meV_per_atom": 16}, "structure": {"cell": {"a": 6.423, "b": 11.124, "c": 10.862, "beta": 101.4}, "sites": [["Pd", "2a", 0, 0, 0], ["Pd", "4g", 0, 0.3333, 0], ["Pd", "4h", 0, 0.1667, 0.5], ["Pt", "2d", 0, 0.5, 0.5], ["Se", "4i", 0.1262, 0, 0.3767], ["Se", "4i", 0.2925, 0, 0.8763], ["Se", "8j", 0.1251, 0.3338, 0.3766], ["Se", "8j", 0.2081, 0.1664, 0.1235]], "relaxed_in": "r²SCAN+rVV10", "before_relaxation": {"source": "a calculated one from the Alexandria database", "space_group": "C2/m", "cell": {"a": 6.533, "b": 11.338, "c": 10.998, "beta": 101.5}, "sites": [["Pd", "2a", 0, 0, 0], ["Pd", "4g", 0, 0.3333, 0], ["Pd", "4h", 0, 0.1667, 0.5], ["Pt", "2d", 0, 0.5, 0.5], ["Se", "4i", 0.1271, 0, 0.3792], ["Se", "4i", 0.2936, 0, 0.8791], ["Se", "8j", 0.1256, 0.334, 0.3793], ["Se", "8j", 0.2069, 0.1665, 0.1206]]}}, "notes_on_the_results": {"notes": ["Through their 6 Se, Pd1 and Pd2 each share edges with 6 Pd. Through its 6 Se, Pd3 shares edges with 3 Pd and 3 Pt. Through its 6 Se, Pt shares edges with 6 Pd.", "The strongest bonds, judged by their lengths, form layers, and the shortest contact between those is Se–Se at 3.44 Å.", "The PdSe₂ in the mixture lies 9 meV per atom below a measured form, which is in space group Pbca (COD 1539273).", "No lower state came from starting with parallel spins."]}, "run_times": {"relaxation_and_ground_state": ["The learned potential PET-MAD, first guess at the structure, which DFT may not use (18 atoms): 13 s on 4 vCPUs (Intel Xeon).", "r²SCAN+rVV10 single point, 4 runs (18 atoms): from 15 s (24 k-points, spin-polarised) to 34 s (96 k-points, spin-polarised, light settings) on 16 vCPUs (Intel Xeon), summing to 94 s.", "r²SCAN+rVV10 relaxation, 2 runs (18 atoms): 51 s (320 k-points, 4 steps) and 56 s (120 k-points, 7 steps) on 16 vCPUs (Intel Xeon).", "r²SCAN+rVV10 single point with band energies (18 atoms, 120 k-points, bands at 180 k-points): 65 s on 16 vCPUs (Intel Xeon).", "r²SCAN+rVV10 single point with density of states (18 atoms, 75 k-points, 600-point k-mesh for the density of states): 58 s on 16 vCPUs (Intel Xeon).", "r²SCAN+rVV10+SOC single point with density of states (18 atoms, 75 k-points, 600-point k-mesh for the density of states): 2.0 min on 16 vCPUs (Intel Xeon).", "Together these used 2.0 vCPU-hours."]}}